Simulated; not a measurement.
{"formula": "Ta3Al2C", "space_group": "P4_132", "property": "core-level binding energy in X-ray photoemission", "of": {"line": "Al 2p3/2"}, "method": {"name": "HSE06 without the valence electrons' spin–orbit coupling, with a core electron lifted to the Fermi level on one atom in a supercell of 48 atoms, and the valence electrons relaxed (ΔSCF)", "program": "dft", "known_error": "In our tests without moments, this calculation in HSE06 missed 25 measured lines of B to Ti by 0.45 eV on average, mostly on the low side."}, "notes": ["The energies are the calculation's own, with no measured line to set their scale. In the supercell, the DFT code's search for a lower state of the electrons was off. Satellites, vibrations and surfaces are left out."], "values": {"binding_energy_from_the_fermi_level_eV": 72.62, "counted_from": "the Fermi level"}, "structure": {"cell": {"a": 7.059}, "sites": [["Ta", "12d", 0.125, 0.2049, 0.4549], ["Al", "8c", 0.0704, 0.0704, 0.0704], ["C", "4a", 0.375, 0.375, 0.375]], "relaxed_in": "r²SCAN", "starting_structure": "a calculated one from the Materials Project"}, "ground_state": {"method": "r²SCAN", "program": "dft", "energy_above_hull_meV_per_atom": 0, "magnetic_order": "none"}, "notes_on_the_results": {"notes": ["The same calculation in plain r²SCAN gives 74.09 eV. Part of that difference is the core's own, and alike in all of the element's crystals."]}, "run_times": {"this_property": ["HSE06 single point (24 atoms, 128 k-points): 3.0 min on 16 vCPUs (AMD EPYC).", "HSE06 ΔSCF core-level binding energy from a ground state and a spin-polarised core-hole run (48 atoms, 4×4×4 k-mesh): 33 min on 32 vCPUs (Intel Xeon).", "r²SCAN single point (24 atoms, 128 k-points): 12 s on 4 vCPUs (AMD EPYC).", "r²SCAN ΔSCF core-level binding energy from a ground state and a spin-polarised core-hole run (48 atoms, 4×4×4 k-mesh): 92 s on 16 vCPUs (AMD EPYC).", "Together these used 19 vCPU-hours."]}}